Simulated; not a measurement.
{"formula": "Ba2InGaO5", "space_group": "Imma", "property": "surface energy and band edges", "of": {"face": "(1 1 0)", "termination": "half a plane of InO, with Ba at 0.66 Å beneath it as cut"}, "method": {"name": "r²SCAN on a slab, with HSE06 for the band edges that are marked so", "program": "dft", "known_error": "In our tests on ten faces, ionisation energies were on average 0.4 eV off in HSE06 and 0.8 in r²SCAN, and up to 1.1 and 1.7 too low (MgO), and seven faces' affinities 0.3 and 0.4 eV off on average, and up to 0.9 and 1.2; the surface energy is untested."}, "notes": ["The band edges are the crystal's own, and leave out the face's states in the gap.", "The cut leaves half of one plane on each side, and a face that ends in a whole plane can have very different values.", "The cut breaks 19.6 Ba–O (2.73 to 3.02 Å), 5.9 In–O (2.14 to 2.31 Å) and 2.0 Ga–O (1.87 Å) bonds per nm², for the two new faces together.", "The slab is bare and stoichiometric. A learned potential (PET-OMat) chose its cut and starting positions, from which r²SCAN relaxed it, with its middle held. A reconstruction may have been missed.", "The remaining notes are on the crystal's structure and ground state.", "The gap of an oxide of Zn, Cd, In or tetravalent Sn in r²SCAN is often half the real one."], "caution": "Some of these results are doubtful; see the notes after them.", "values": {"surface_energy_J_per_m2": 1.27, "ionisation_energy_eV": 4.22, "electron_affinity_eV": 2.11, "ionisation_energy_hse06_eV": 4.68, "electron_affinity_hse06_eV": 1.77, "gap_at_face_eV": 1.56, "empty_surface_states_below_conduction_bottom_eV": 0.54, "tensile_surface_stress_averaged_over_directions_N_per_m": -0.1, "outer_atoms_move_out_from_slab_middle_A": {"O": -0.56, "In": -0.52}}, "structure": {"cell": {"a": 5.939, "b": 15.535, "c": 6.136}, "sites": [["Ba", "8h", 0, 0.1191, 0.5057], ["In", "4a", 0, 0, 0], ["Ga", "4e", 0, 0.25, 0.0651], ["O", "4c", 0.25, 0.25, 0.25], ["O", "8g", 0.25, 0.0113, 0.25], ["O", "8h", 0, 0.1459, 0.9296]], "relaxed_in": "r²SCAN", "starting_structure": "a calculated one from the Materials Project", "slab": {"atoms": 108, "thickness_A": 16.6, "surface_cell": {"a": 8.86, "b": 12.27, "gamma": 69.7}}}, "ground_state": {"method": "r²SCAN", "program": "dft", "energy_above_hull_meV_per_atom": 0, "magnetic_order": "none"}, "notes_on_the_results": {"notes": ["Relaxing moves O atoms by up to 1.1 Å, so the values are of a face that has rearranged, and may no longer end as it was cut.", "The remaining notes are on the crystal's structure and ground state.", "The crystal's relaxation began in space group Ima2 with 18 atoms in the primitive cell, and ended within 0.03 Å of the higher symmetry of space group Imma."]}, "run_times": {"this_property": ["The learned potential PET-OMat, first guess at the structure, which DFT may not use (18 atoms): 9 s on 4 vCPUs (Intel Xeon).", "The learned potential PET-OMat, screening and relaxations of candidate slabs, 4 runs (at most 128 atoms): from 2.1 min (1 face) to 7.7 min (13 faces) on 16 vCPUs (Intel Xeon), summing to 16 min.", "r²SCAN single point, 22 runs: from 16 s (36 atoms, 30 k-points) to 8.9 min (108 atoms, 27 k-points, cell with vacuum) on 16 vCPUs (AMD EPYC), summing to 42 min.", "r²SCAN single point, 3 runs (18 atoms): from 24 s (4×4×4 k-mesh) to 52 s (56 k-points) on 4 vCPUs, summing to 1.8 min.", "r²SCAN single point (180 atoms, 27 k-points, cell with vacuum): 11 min on 32 vCPUs (AMD EPYC).", "r²SCAN relaxation in a fixed cell, 7 runs (cell with vacuum): from 61 s (72 atoms, 4 k-points, 6 steps) to 18 min (180 atoms, 12 k-points, 8 steps) on 16 vCPUs (AMD EPYC), summing to 33 min.", "r²SCAN single point with band energies, 2 runs (108 atoms, 6 k-points, bands at 17 k-points, cell with vacuum): 4.0 min each on 16 vCPUs (AMD EPYC).", "r²SCAN single point with band energies (18 atoms, 32 k-points, bands at 1 k-point): 15 s on 4 vCPUs (AMD EPYC).", "HSE06 single point (18 atoms, 32 k-points): 16 s on 16 vCPUs (Intel Xeon 6975P-C).", "HSE06 single point (72 atoms, 4 k-points, cell with vacuum): 41 min on 32 vCPUs (AMD EPYC).", "HSE06 single point (72 atoms, 2 k-points, cell with vacuum): 23 min on 16 vCPUs (AMD EPYC).", "HSE06 single point (108 atoms, 4 k-points, cell with vacuum): 11 min on 16 vCPUs (AMD EPYC).", "Together these used 64 vCPU-hours.", "These runs were for 7 cuts of its faces together."]}}